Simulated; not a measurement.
{"material": "amorphous B₄₆N₄₆H₈ at 2.595 g/cm³", "nominal_atomic_percent": {"B": 46.0, "H": 8.0, "N": 46.0}, "how_its_cells_were_made": "Learned potentials (NEPs) cooled 6 melts of about 105 atoms (starting temperature 4000 K) at 8.8 to 140 K/ps, at the stated density. Of several coolings of each, the amorphous one of lowest energy was annealed by the learned potential PET-MAD. The amorphous ones were 6 from NEP89. VASP, in r²SCAN+rVV10 without spin, then relaxed each glass's atoms at 0 K. Springs hindered gas molecules from forming while it was hot. The density is an input. So fast a quench leaves far more dangling bonds than a real film has, and the composition may really crystallise or unmix.", "cells": 6, "density": {"method": "It's an input.", "g_per_cm3": 2.6}, "pressure": {"method": "The static pressure at that density, in r²SCAN+rVV10 by our DFT code.", "known_error": "It was within 1.5 GPa of VASP's in 19 films. It depends on the quench, and isn't a prediction of a deposited film's stress.", "gpa": 2.3}, "thermal_conductivity": {"method": "Calculated by the harmonic theory of Allen and Feldman, in r²SCAN+rVV10 without spin, by our plane-wave PAW DFT code. That relaxed each cell's atoms again at its volume, to 0.003 eV/Å, and found its force constants by perturbation theory, at 500 eV and the k-point (¼, ¼, ¼). They were interpolated to 4×4×4 wavevectors, with the long-ranged forces of the Born charges. A mode's diffusivity sums its couplings to the others by the heat flux, and we gave that sum's delta function a Gaussian's standard deviation of 2.4 meV, which is four spacings of the lower half of the modes. The modes have Bose–Einstein statistics, and the structure is frozen at every temperature. Anharmonicity, the long free paths of sound waves, any electrons' heat and a film's interfaces are left out.", "known_error": "It failed its check, and can read far too low. For 17 films of silicon nitride, silicon and carbon at room temperature, it gave a median 0.7 of the measured value, and 0.4 to 1.0 for eight in ten. It told them apart no better than one constant does. Hydrogenated silicon came out at a third of the measured value, and a bulk diamond-like carbon at under a tenth. Three carbon films read 0.8 to 1.5 at room temperature, and 0.4 to 0.9 at 100 K.", "numerical_tests": "In tests on ten networks' cells, more k-points moved the value at 300 K by 1% or less, and the Born charges' forces by up to 3%. Twice the atoms raised silicon's by 11%. VASP's force constants, with our own sum, agreed within about 1% in one cell.", "cautions": ["Some of these results are doubtful; see the notes after them."], "at_300_k_w_per_m_k": 1.73, "its_standard_error_over_the_cells": 0.03, "by_cell_at_300_k_w_per_m_k": {"1": 1.69, "2": 1.73, "3": 1.67, "4": 1.81, "5": 1.66, "6": 1.84}, "thermal_diffusivity_at_300_k_mm2_per_s": 0.779, "by_temperature_w_per_m_k": {"100 K": 0.442, "150 K": 0.794, "200 K": 1.15, "250 K": 1.46, "300 K": 1.73, "400 K": 2.15, "500 K": 2.43, "600 K": 2.62}, "notes_on_the_results": {"cautions": ["In every cell, halving or doubling the Gaussian changes the value at 100 K by 18 to 29%."]}}, "minimum_thermal_conductivity": {"method": "Cahill and Pohl's formula, for comparison, with the speeds of sound from Voigt's averages of VASP's r²SCAN+rVV10 elastic constants. For those a learned potential proposed how the ions follow a strain.", "known_error": "For 17 films, the value at 300 K was a median 0.75 of the measured one, and 0.55 to 1.5 for eight in ten. It told them apart no better than one constant does.", "longitudinal_and_transverse_speeds_km_per_s": [11.6, 6.77], "at_300_k_w_per_m_k": 1.9, "at_high_temperature_w_per_m_k": 3.7}, "thermodynamics": {"method": "Our harmonic sums over the same r²SCAN+rVV10 modes of our DFT code, at constant volume.", "known_error": "They weren't checked against measurements. They leave out anharmonicity, expansion, the glass transition and the configurational entropy.", "heat_capacity_j_per_g_k": {"100 K": 0.138, "150 K": 0.305, "200 K": 0.493, "250 K": 0.681, "300 K": 0.858, "400 K": 1.16, "500 K": 1.38, "600 K": 1.55}, "vibrational_entropy_at_300_k_j_per_k_and_mole_of_atoms": 6.06, "zero_point_energy_mev_per_atom": 159.0}, "vibrations": {"method": "Our sums over the same harmonic r²SCAN+rVV10 modes and Allen–Feldman diffusivities of our DFT code, with the cells pooled. A participation ratio is 1 where all atoms share a mode's energy equally.", "known_error": "They weren't checked against measurements. In four cells of various glasses, VASP's wavenumbers agreed within about 5 cm⁻¹ (root mean square). So small a cell describes the lowest band poorly, and overstates a localised mode's participation ratio.", "columns": ["per cent of the modes", "their mean diffusivity in mm²/s", "per cent of the conductivity at 300 K", "their mean participation ratio at Γ", "per cent of the infrared intensity at Γ, by the Born charges of every cell"], "by_wavenumber_per_cm": {"0 to 200": [3.2, 1.823, 18.4, 0.37, 0.2], "200 to 400": [12.8, 0.838, 29.3, 0.4, 1.3], "400 to 600": [17.5, 0.729, 26.0, 0.48, 3.4], "600 to 800": [18.9, 0.667, 17.7, 0.46, 8.6], "800 to 1000": [13.4, 0.493, 5.6, 0.35, 13.6], "1000 to 1200": [13.9, 0.291, 1.9, 0.31, 27.2], "1200 to 1400": [12.7, 0.276, 0.9, 0.27, 32.1], "1400 to 1600": [4.7, 0.286, 0.2, 0.17, 9.2], "1600 to 1800": [0.1, 0.036, 0.0, 0.02, 0.0], "1800 to 2000": [0.1, 0.065, 0.0, 0.01, 0.4], "2000 to 2200": [0.1, 0.003, 0.0, 0.01, 0.2], "2200 to 2400": [0.1, 0.005, 0.0, 0.01, 0.1], "2400 to 2600": [0.2, 0.002, 0.0, 0.01, 0.4], "2600 to 2800": [0.3, 0.0, 0.0, 0.01, 0.2], "2800 to 3000": [0.1, 0.0, 0.0, 0.01, 0.1], "3000 to 3200": [0.3, 0.005, 0.0, 0.01, 0.9], "3200 to 3400": [0.8, 0.001, 0.0, 0.01, 1.3], "3400 to 3600": [0.8, 0.001, 0.0, 0.01, 0.9], "3600 to 3800": [0.1, 0.0, 0.0, 0.01, 0.0]}}, "dielectric_response": {"method": "Perturbation theory in r²SCAN+rVV10 by our DFT code, on a shifted 2×2×2 mesh, with the ions' part from the harmonic modes at Γ. One soft mode can dominate that part in a cell, so these are medians over every cell.", "known_error": "These weren't checked against measurements, and defect levels in a quenched cell's gap can inflate them. In 16 cells the electronic constant was a median 7% above that of a method in VASP, and the static one 11%.", "electronic_dielectric_constant": 4.52, "static_dielectric_constant": 7.77, "mean_born_charges_e": {"B": 2.1, "H": 0.31, "N": -2.14}}, "run_times": ["r²SCAN+rVV10 relaxation, perturbation theory with a field and Allen–Feldman sums in our DFT code, 6 runs (104 to 108 atoms): 367 to 743 s each on 16 vCPUs (AMD EPYC)."]}